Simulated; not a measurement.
{"formula": "Y2Ge", "space_group": "P-62m", "property": "electric field gradients and quadrupole couplings", "method": {"name": "r²SCAN", "program": "dft", "known_error": "In our tests on 74 crystals, none a known magnet or with a U, 83 quadrupole couplings lay typically 10% from the measured ones, but small ones can be far off, and in four salts with nearly degenerate d orbitals Fe's Mössbauer splittings were mostly 1.6 to 3 times too large."}, "notes": ["The gradients are for atoms at rest. Vzz is the tensor's principal value of largest size. A coupling is the size of eQVzz/h, for the isotope's tabulated quadrupole moment Q (Stone, IAEA, INDC(NDS)-0833, 2021). A site's number counts its element's sites in the structure's order.", "The gradients are those of the magnetic state, whose order, uneven filling of the orbitals or slight distortion can give a site a gradient or an asymmetry that the structure's symmetry forbids. Where it makes a site's atoms differ, the largest is given. An NQR line leaves out the hyperfine field of that order, which would split it.", "The remaining notes are on the crystal's structure and ground state.", "r²SCAN can give a metal moments that are too large, or that the real one lacks, and can choose the wrong order."], "caution": "Some of these results are doubtful; see the notes after them.", "structure": {"cell": {"a": 7.931, "c": 4.27}, "sites": [["Y", "3f", 0.4097, 0, 0], ["Y", "3g", 0.7452, 0, 0.5], ["Ge", "1a", 0, 0, 0], ["Ge", "2d", "1/3", "2/3", 0.5]], "relaxed_in": "r²SCAN", "starting_structure": "a calculated one from the Open Quantum Materials Database"}, "values": {"sites": {"Y1": {"Vzz_1e21_V_per_m2": 1.24, "asymmetry": 0.28}, "Y2": {"Vzz_1e21_V_per_m2": -3.17, "asymmetry": 0.78}, "Ge1": {"Vzz_1e21_V_per_m2": -7.44, "asymmetry": 0.0, "Vzz_axis": "along c", "isotope": "73Ge", "quadrupole_coupling_size_MHz": 35.2, "highest_NQR_line_MHz": 5.87}, "Ge2": {"Vzz_1e21_V_per_m2": 3.37, "asymmetry": 0.0, "Vzz_axis": "along c", "isotope": "73Ge", "quadrupole_coupling_size_MHz": 16.0, "highest_NQR_line_MHz": 2.66}}}, "ground_state": {"method": "r²SCAN", "program": "dft", "energy_above_hull_meV_per_atom": 38, "magnetic_order": "ferromagnetic"}, "notes_on_the_results": {"notes": ["By Löwdin's projections, Ge1's p orbital along the axis of Vzz holds 1.14 electrons, and the two across it 1.11 each on average; Ge2's p orbital along the axis of Vzz holds 1.09 electrons, and the two across it 1.14 each on average. These counts move charge from anions to cations, so they compare only between sites with like neighbours, and to about 0.03 electron. In our tests an imbalance of under 0.2 electron followed the gradient poorly.", "At Y1 and Y2, a coarser mesh of k-points may change the gradient by up to a quarter, or by 0.04 × 10²¹ V/m² where it is small."]}, "run_times": {"this_property": ["r²SCAN single point with electric field gradients, 2 runs (9 atoms, spin-polarised): 60 s (960 k-points) and 88 s (2,299 k-points) on 16 vCPUs (AMD EPYC).", "r²SCAN single point (9 atoms, 588 k-points, spin-polarised): 46 s on 16 vCPUs (AMD EPYC).", "Together these used 52 vCPU-minutes."]}}